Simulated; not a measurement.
{"material": "amorphous Si₃₆Ge₈Se₅₆", "nominal_atomic_percent": {"Ge": 8.0, "Se": 56.0, "Si": 36.0}, "how_its_cells_were_made": "A learned potential (a NEP) cooled 6 melts of about 100 atoms (starting temperature 1200 K) at 0.7 K/ps, under 0.3 GPa, and another, PET-MAD, annealed them. VASP, in r²SCAN+rVV10 without spin, then relaxed each glass's atoms and volume at 0 K. The melts were cooled under a load, which was chosen to bring six trial glasses near their measured densities. So fast a quench leaves more disorder than a real glass has, and the composition may really crystallise or unmix.", "cell": "Number 4 of 6. One cell's values scatter about the glass's.", "atoms_in_the_cell": {"Ge": 8, "Se": 56, "Si": 36}, "structure": {"method": "A learned potential's quench, last relaxed in r²SCAN+rVV10 by our DFT code.", "cubic_cell_side_angstrom": 14.101, "positions_angstrom": {"Ge": [[1.77, 4.03, 13.46], [4.18, 8.24, 10.16], [7.61, 8.34, 13.0], [6.91, 6.46, 9.49], [9.35, 6.61, 13.14], [2.08, 7.53, 11.47], [11.18, 7.82, 7.07], [13.14, 4.52, 2.66]], "Se": [[0.51, 7.97, 9.56], [0.73, 13.53, 10.58], [7.71, 2.81, 9.41], [4.41, 1.27, 9.03], [8.91, 8.38, 6.28], [3.28, 12.7, 7.27], [9.42, 1.25, 3.74], [12.5, 14.02, 2.36], [10.22, 1.16, 7.65], [5.73, 9.9, 4.87], [0.06, 2.24, 14.03], [4.6, 7.89, 1.63], [2.5, 9.56, 12.86], [8.92, 13.42, 0.88], [1.78, 1.7, 3.66], [8.6, 4.41, 12.59], [11.86, 10.67, 1.27], [2.57, 10.86, 3.36], [0.88, 12.4, 0.05], [4.95, 5.07, 13.03], [13.7, 9.61, 5.3], [9.12, 10.2, 13.01], [8.88, 4.74, 6.97], [8.74, 11.81, 4.3], [5.91, 6.17, 5.67], [4.53, 9.13, 7.95], [10.6, 2.68, 0.48], [8.62, 13.33, 11.08], [6.82, 3.28, 1.53], [3.22, 4.84, 2.83], [7.01, 12.81, 7.71], [2.16, 3.47, 11.06], [13.59, 12.9, 6.78], [11.21, 10.21, 7.77], [8.88, 4.8, 3.53], [10.17, 6.16, 9.57], [11.66, 13.7, 12.93], [2.78, 7.72, 4.81], [1.6, 4.62, 6.04], [11.85, 2.65, 10.91], [12.16, 5.98, 4.65], [3.38, 1.97, 0.37], [6.31, 1.42, 12.49], [5.22, 12.08, 10.69], [12.47, 4.09, 7.93], [1.26, 1.71, 8.06], [10.61, 6.56, 1.05], [5.87, 13.88, 3.1], [6.25, 11.13, 1.32], [8.26, 8.52, 2.54], [13.05, 1.95, 5.14], [0.15, 6.57, 1.65], [6.32, 2.48, 5.31], [12.87, 6.08, 12.22], [4.55, 5.76, 9.25], [8.0, 9.76, 9.51]], "Si": [[13.41, 10.68, 7.3], [6.59, 8.88, 1.03], [7.33, 11.92, 9.79], [4.98, 13.18, 8.7], [14.05, 11.37, 10.64], [5.38, 2.96, 13.88], [12.66, 9.41, 13.61], [1.25, 4.02, 3.82], [8.16, 13.6, 3.02], [4.05, 9.11, 3.51], [8.33, 4.8, 10.39], [1.89, 9.79, 5.29], [10.48, 4.62, 5.16], [13.82, 0.14, 8.66], [4.28, 4.21, 10.99], [0.49, 10.55, 12.81], [11.35, 2.77, 6.42], [11.75, 10.99, 10.24], [7.26, 10.41, 3.28], [6.59, 8.45, 10.78], [7.34, 4.5, 5.19], [0.08, 3.12, 6.77], [12.81, 12.6, 0.63], [3.52, 2.62, 2.61], [10.84, 13.03, 10.62], [2.73, 10.46, 7.48], [12.67, 7.13, 0.17], [7.61, 6.77, 7.12], [5.75, 2.41, 10.51], [11.71, 0.83, 9.44], [5.72, 2.04, 3.13], [12.18, 1.89, 13.07], [10.96, 7.17, 11.47], [10.45, 0.78, 1.73], [0.89, 10.11, 8.92], [11.03, 9.51, 11.89]]}}, "density": {"method": "The volume that VASP's r²SCAN+rVV10 gave after the learned potential's quench.", "known_error": "It was about 4% under the measured density in 32 chalcogenide glasses and films.", "g_per_cm3": 3.56}, "thermal_conductivity": {"method": "Calculated by the harmonic theory of Allen and Feldman, in r²SCAN+rVV10 without spin, by our plane-wave PAW DFT code. That relaxed the cell's atoms again at its volume, to 0.003 eV/Å, and found its force constants by perturbation theory, at 300 eV and Γ. They were interpolated to 4×4×4 wavevectors, with the long-ranged forces of the Born charges. A mode's diffusivity sums its couplings to the others by the heat flux, and we gave that sum's delta function a Gaussian's standard deviation of 0.52 meV, which is four spacings of the lower half of the modes. The modes have Bose–Einstein statistics, and the structure is frozen at every temperature. Anharmonicity, the long free paths of sound waves, any electrons' heat and a film's interfaces are left out.", "known_error": "It usually reads low, and it failed its check on changes. For about 35 chalcogenide glasses and films at room temperature, it gave a median of about 0.75 of the measured value, and 0.6 to 1.15 for eight in ten. Most bulk selenides read about 0.7, as did Ge₂Sb₂Te₅, the best-measured film, while one laboratory's films and two Te-rich glasses mostly read high. It followed the changes among bulk Ge–Ga–Se glasses, but among like tellurides it did worse than assuming none. Other temperatures are unchecked, and many such glasses soften or crystallise below 600 K.", "at_300_k_w_per_m_k": 0.181, "along_x_y_and_z_at_300_k_w_per_m_k": [0.199, 0.168, 0.177], "by_temperature_w_per_m_k": {"100 K": 0.149, "150 K": 0.164, "200 K": 0.173, "250 K": 0.178, "300 K": 0.181, "400 K": 0.185, "500 K": 0.187, "600 K": 0.188}}, "dielectric_response": {"method": "Perturbation theory in r²SCAN+rVV10 by our DFT code, on one shifted k-point, with the ions' part from the harmonic modes at Γ. One soft mode can dominate that part in a cell.", "known_error": "These weren't checked against measurements, and defect levels in a quenched cell's gap can inflate them. In 99 chalcogenide cells the electronic constant was a median 6% above that of a method in VASP, and the static one 9%.", "electronic_dielectric_constant": 6.81, "static_dielectric_constant": 11.2, "mean_born_charges_e": {"Ge": 1.37, "Se": -1.33, "Si": 1.76}}, "run_times": ["r²SCAN+rVV10 relaxation, perturbation theory with a field and Allen–Feldman sums in our DFT code (100 atoms): 738 s on 16 vCPUs (AMD EPYC)."]}